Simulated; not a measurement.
{"formula": "LaIr12B6", "space_group": "R-3m", "property": "optical response and colour of a metal", "method": {"name": "r²SCAN", "program": "dft", "known_error": "In our tests on 21 metals, its reflectance near 633 nm missed the measured one by 4 percentage points in the median, but by 19 to 28 in copper, TiN and AuAl₂, and in an earlier test by 38 in VN."}, "notes": ["The spectrum is that of independent particles, without local fields or spin–orbit coupling. The free electrons' damping isn't calculated, but taken as 0.1 eV. The transitions between bands are smeared by 0.1 eV, and their lifetimes, which would smooth peaks and dips, are left out.", "A reflectance is a flat surface's at normal incidence, and the colour is that of its mirror reflection in daylight. They and ε are means over polarisations. The film is free-standing and has that mean ε, and the sunlight is AM1.5G. The sphere is far smaller than the wavelength, and a value for a range is a mean over photon energy.", "r²SCAN misplaces the f levels of La, so the transitions from or to them are unreliable.", "The lowest plasmon is taken as the first energy at which ε₁ rises through zero with an ε₂ under 2, or under 5 if that zero is sharp."], "values": {"unscreened_plasma_energy_of_free_electrons_eV": 2.69, "least_unscreened_plasma_energy_over_polarisations_eV": 2.64, "polarisation_of_plasmon_and_onset": "none, as they are those of the mean ε", "lowest_plasmon_eV": null, "interband_onset_eV": null, "reflectance_percent": {"450 nm": 56, "550 nm": 56, "633 nm": 58, "650 nm": 59}, "permittivity_at_633_nm": {"ε1": 3.4, "ε2": 30}, "interband_ε2": {"0.5 eV": 73, "0.75 eV": 42, "1 eV": 33, "1.25 eV": 26, "1.5 eV": 28, "2 eV": 28, "3 eV": 19, "5 eV": 9.3}, "colour_CIELAB": {"L*": 80, "a*": 1, "b*": 1, "C*": 1}, "sunlight_absorbed_by_an_opaque_piece_percent": 42, "daylight_through_a_10_nm_film_percent": 17, "width_of_hyperbolic_range_eV": 0.0, "absorption_of_a_small_sphere_in_water_um2_per_um3": {"400 to 700 nm": 11, "700 to 1350 nm": 4.0}, "mean_interband_ε2_from_800_to_2500_nm": 37}, "structure": {"cell": {"a": 10.263, "c": 8.133}, "sites": [["La", "3a", 0, 0, 0], ["Ir", "18g", 0.3643, 0, 0.5], ["Ir", "18h", 0.0873, 0.9127, 0.3599], ["B", "18h", 0.1445, 0.8555, 0.6279]], "relaxed_in": "r²SCAN", "starting_structure": "a calculated one from the Alexandria database"}, "ground_state": {"method": "r²SCAN", "program": "dft", "energy_above_hull_meV_per_atom": 55, "magnetic_order": "none"}, "notes_on_the_results": {"notes": ["The free electrons' plasma energy is 2.69 eV (2.6 across c and 2.8 along c). The mean ε₁ first rises through zero at 0.87 eV, but with an ε₂ of 38 that is too damped to count as a plasmon. The mean ε has no plasmon up to 24 eV.", "Up to 8 eV, the mean ε₂ of the transitions between bands has a local peak of 33 at 1.8 eV. It is already over 1 at 0.3 eV, the lowest energy that is looked at, so no onset is given.", "At 633 nm, depending on the polarisation, it reflects 60% across c and 55% along c, a contrast of 5 points.", "The absorption of a small sphere of it in water has no strong, clear peak between 0.5 and 5 eV, but rises to 47 μm² per μm³ by 5 eV. The sphere's plasmon needs ε₁ near −3.5 and a small ε₂.", "From 5.55 eV to 6.57 eV, ε₁ is negative for one polarisation and positive for another, and that is the widest of several such stretches. But to count as hyperbolic it has to be larger in size than ε₂ in both, and no such range is 0.05 eV wide. Within that stretch it comes nearest at 6.16 eV, where ε is −0.82 + 8.8i across c and 1.5 + 8.9i along c."]}, "run_times": {"this_property": ["r²SCAN single point with independent-particle optics (19 atoms, 275 k-points, 270 bands, k·p interpolation between the k-points): 6.1 min on 4 vCPUs (Intel Xeon)."]}}